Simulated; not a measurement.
{"series": "Selective deposition: a molecule's loss from a layer of HCOOH [formic acid] on each surface, by H₂O [water]", "what_changes": "the surface", "about": "These values are gathered from the members' own records, and the series may have further members that aren't given here. A pair of members is compared in the methods that have both. The methods disagree on it if two put it in opposite orders, each by more than any stated margin, and it's otherwise too close to tell if one is within that margin. Signs are counted likewise. A percentage is null where the mean size is within the margin. Agreement between methods doesn't show that they're right.", "quantities": [{"quantity": "the energy of the fastest reaction's top, from the reactants, in eV", "methods_and_checks": ["Each member is the first loss from one small, full layer, of a molecule from its better-held half (or of the nearest pairs, for a disulfide). A molecule's going back as it came is left out of the losses by heat. Which sorts were searched depends on what lies near those molecules, such as a proton of the face's, so a difference between members may be their packings' doing. A lower path, or another reaction altogether, may exist. Plane-wave PAW DFT on slabs in the DFT code. Learned potentials proposed the structures, r²SCAN+rVV10 converged them, and any other method is a single point on those. Energies have no zero-point terms. The fastest of the searched reactions is taken for each member, by transition-state theory at 250 °C and 10 Pa, so its sort can change along the series. No rate can exceed the gas's collisions with a site. A star marks what is bound to the surface, and an amorphous face is one small patch, whose sites may not be typical. A product can fall back until its by-product leaves, or until a further step uses it up, which is assumed to take a second. An H atom that splits off an arriving molecule on a metal is assumed not to return. This method's transition states missed our check against measurements: r²SCAN+rVV10 put 18 of 19, mostly of small molecules on silicon and metals, lower against the gas than experiments do, and was off by 0.38 eV on average (76% of their mean size, or 3.7 decades in a rate at 250 °C), and rev-vdW-DF2 by 0.30 eV (59%). A second check judged r²SCAN+rVV10's mean errors by pass marks that we fixed beforehand. Its measurements are mostly of small molecules, and its desorptions mostly of weakly bound ones, near 200 K. The 55 free-energy barriers to desorption from metals were 22% off, mostly too high, which passes, but is no better than guessing one value for all (rev-vdW-DF2 was 30% off, mostly too low, and misses). Without Au and Ag r²SCAN+rVV10's error is 32%, which would miss. The 31 on bare oxides and graphite were 18% off, which passes (rev-vdW-DF2 was 29% off, and misses). The 20 prefactors of desorption were 1.5 decades off, mostly too high, which only just passes, but is no better than guessing one value for all. The 16 free-energy barriers to a first reaction on metals were 26% off, mostly too low, which misses (rev-vdW-DF2 was 26% off, mostly too low, and misses). The 14 free-energy barriers to a layer's decomposition on metals were 51% off, mostly too high, which misses, and is no better than guessing one value for all (rev-vdW-DF2 was 50% off, and misses). The worst was four times too high, in a perfect layer that left its fragments no free site, and 3 more layers gave no value. The 10 chances that a precursor reacts at a collision were 4.2 decades off, too high in 8, which misses, and is no better than guessing one value for all (rev-vdW-DF2 was 4.0 decades off, too high in 8, and misses). About half of those references are our estimates from the dose that saturates a face, whereas the calculation is for its best site. The 12 chances that H₂ or CH₄ reacts at a collision with a metal were 1.6 decades off, too high in 12, which passes (rev-vdW-DF2 was 1.0 decades off, too high in 10, and passes). The 43 full layers' densities were 27% off, which misses. On metals the outcome was right for 42 of 43 molecules that react on heating, and 18 of 27 that leave whole, which misses. Another 5 of its slowest cases hadn't ended. No rate was checked for a precursor of Mo, Ru or Hf, on a native oxide, or for any precursor on a layer. These are calculated steps on ideal slabs, and no forecast of whether or where a film grows, even where the methods agree. A rule that we built on such steps called 22 of 50 published cases of selective deposition rightly (44%), where always saying “no selectivity” gets 25."], "members": [{"member": "amorphous HfO₂ with 6.7 OH per nm²", "note": "CHO₂* + H₂O → HCOOH + OH*. A stretch of its way has no located saddle, and a higher one may lie there. Its top has no imaginary vibration among the atoms that were moved, so it's very flat, or needs more of the face to move. Where a top has no imaginary vibration, its softest one is taken as the reaction's. The layer is crowded, in that its weakest molecule gains 0.9 eV less than a lone one in r²SCAN+rVV10. Any one molecule's loss can relieve that, so a fast loss may only thin the layer. ", "r²SCAN+rVV10": 0.4, "rev-vdW-DF2": 0.58, "optB88-vdW": 0.55, "HSE06-D3(BJ)": 0.59, "ωB97M-V": 0.5}, {"member": "amorphous Si₃N₄ with 4.3 NH₂ and 4.3 NH per nm²", "note": "CHO₂* + H₂O → HCOOH + OH*. The layer is crowded, in that its weakest molecule gains 0.3 eV less than a lone one in r²SCAN+rVV10. Any one molecule's loss can relieve that, so a fast loss may only thin the layer.", "r²SCAN+rVV10": 0.21, "rev-vdW-DF2": 0.25, "optB88-vdW": 0.28, "HSE06-D3(BJ)": 0.29, "ωB97M-V": 0.35}, {"member": "bare Cu(111)", "note": "CHO₂* + H₂O → HCOOH + OH*. In r²SCAN+rVV10 its products lie 0.53 eV above that top, which can matter more to its rate. Its cell is the wider one. The face has rearranged under the bound molecule, in that 4 of its Cu–O bonds parted. The binding includes that, and no barrier to it was searched for.", "r²SCAN+rVV10": -0.21, "rev-vdW-DF2": -0.18, "optB88-vdW": -0.21}]}, {"quantity": "the fastest reaction's barrier from the bound molecule, in eV"}, {"quantity": "the fastest reaction's effective free-energy barrier G at 250 °C and 10 Pa, in eV, such that its rate for a site is (kT/h) exp(−G/kT)"}]}